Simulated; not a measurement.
{"formula": "La3Al2Sn3", "space_group": "Cmcm", "property": "plasma frequency and Fermi velocity", "method": {"name": "r²SCAN", "program": "The DFT code and BoltzTraP2 26.3.1", "known_error": "In our tests on 28 metals, its plasma frequencies missed the measured ones by 13% in the median and were mostly too high, most of all in the magnets Fe and FeSn, at 1.7 and 2.6 times the measured."}, "notes": ["BoltzTraP2 interpolated the bands from 4250 irreducible k-points. The sums over the Fermi surface are at 300 K, without spin–orbit coupling. The plasma frequency is Drude's, unscreened. All electrons are taken to have one mean free path λ, which isn't calculated. Correlations that make electrons heavier are left out.", "These are the figures of the magnetic order that is given, and can change much with that order."], "caution": "The crystal's structure or ground state is in some doubt; see the notes after the results.", "values": {"plasma_frequency_eV": 1.75, "rms_fermi_velocity_1e5_m_per_s": 2.66, "resistivity_times_mean_free_path_1e-16_ohm_m2": 47.8, "lowest_plasma_frequency_eV": 1.19, "highest_plasma_frequency_eV": 2.07, "resistivity_times_mean_free_path_along_best_axis_1e-16_ohm_m2": 34.4, "resistivity_times_mean_free_path_along_worst_axis_1e-16_ohm_m2": 96.9, "spin_polarisation_of_current_percent": -37}, "structure": {"cell": {"a": 4.54, "b": 12.108, "c": 16.081}, "sites": [["La", "4c", 0, 0.1497, 0.25], ["La", "8f", 0, 0.4377, 0.1099], ["Al", "8f", 0, 0.2742, 0.6101], ["Sn", "4c", 0, 0.8678, 0.25], ["Sn", "8f", 0, 0.1314, 0.0421]], "relaxed_in": "r²SCAN", "starting_structure": "a calculated one from the Alexandria database"}, "ground_state": {"method": "r²SCAN", "program": "dft", "energy_above_hull_meV_per_atom": 43, "magnetic_order": "ferromagnetic", "kind_of_order_is_decided_in_this_method": false}, "notes_on_the_results": {"notes": ["The plasma frequency is 2.07 eV along c, 1.87 along a and 1.19 along b, with a root mean square of 1.75.", "The resistivity times λ is 34.4 × 10⁻¹⁶ Ω m² along c, 42.8 along a and 96.9 along b, with a harmonic mean of 47.8.", "The mean plasma frequency is 0.98 eV for the majority spin and 1.45 eV for the minority spin, which add in squares. In these sums the two spins have 0.09 and 0.37 states per eV and atom, with root-mean-square velocities of 3.41 and 2.45 × 10⁵ m/s. With one relaxation time, the current's spin polarisation is 37%, in favour of the minority spin.", "The remaining notes are on the crystal's structure and ground state.", "The magnetic order is undecided, since a rougher run with opposed spins, which are slight within the atomic spheres, ended near or below parallel spins and wasn't followed up. DFT often gives a metal weak moments that the real one lacks, so this one's may not be real."]}, "run_times": {"this_property": ["r²SCAN single point with band energies, 17 runs (16 atoms, 192 k-points, spin-polarised): from 49 s (bands at 42 k-points) to 3.3 min (bands at 785 k-points) on 16 vCPUs (AMD EPYC), summing to 38 min.", "BoltzTraP2, band interpolation and Boltzmann transport, 5 runs (16 atoms, 15 bands): from 3 s (238 irreducible k-points) to 13 s (1,571 irreducible k-points) on 4 vCPUs (AMD EPYC), summing to 30 s.", "BoltzTraP2, band interpolation and Boltzmann transport (16 atoms, 15 bands, 4,250 irreducible k-points): 68 s on 32 vCPUs (AMD EPYC).", "Together these used 11 vCPU-hours."]}}